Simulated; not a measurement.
{"formula": "Fr2NpCl6", "space_group": "P-3m1", "property": "effective masses", "method": {"name": "r²SCAN+rVV10 without spin–orbit coupling or phonons, as the bare bands' conductivity masses, averaged over each edge's carriers at 300 K", "program": "The DFT code and BoltzTraP2 26.3.1"}, "notes": ["A carrier's mass is the harmonic mean over directions.", "The distance to the next band is the least at one k-point, among the states within 0.1 eV of the edge.", "The masses are averaged over magnetic domains.", "The moments are held in their order, which a real crystal may have lost at 300 K. Another order, even of nearly the same energy, can halve or double a heavy mass.", "Values are capped at 50 mₑ. A heavier mass is only rough, and the interpolation's noise can make it far too light.", "In reality an actinide's 5f bands are much changed by spin–orbit coupling and by correlation, which are left out, so the figures for any edge that is made of them are only a rough guide.", "The remaining notes are on the crystal's structure and ground state.", "Nearly all the compounds of Fr from which the hull is built are copies of like elements' compounds, so a missing competing phase is likelier than usual.", "A partly filled 5f shell has several states in r²SCAN, and a calculation can end in one that is up to 0.1 eV per atom above the lowest, with another gap and another ranking of the magnetic orders.", "The ground state's moments on neptunium are the spins alone, without the orbital moments that spin–orbit coupling brings. The real moments on neptunium, and their order, may be quite different, or they may vanish.", "r²SCAN puts the filled 5f levels of neptunium too high and the empty ones too low, so the real gap may be much wider than r²SCAN's, as it was by 1.5 to 2 eV in our tests of three dioxides.", "With spin–orbit coupling a gap in r²SCAN+rVV10 is usually too narrow, so it needn't be nearer the real one than the gap without.", "r²SCAN+rVV10 can choose the wrong magnetic order, or give one to a crystal that really has none."], "caution": "Some of these results are doubtful; see the notes after them.", "values": {"electron_mass_mₑ": 14, "electron_masses_by_direction_mₑ": {"in the ab plane": 9.1, "along c": "over 50"}, "electron_density_of_states_mass_mₑ": 15, "effective_density_of_conduction_states_at_300_K_per_cm3": 1.4e+21, "distance_to_the_next_conduction_band_of_its_spin_eV": 0.0, "hole_mass_mₑ": "over 50", "hole_masses_by_direction_mₑ": {"in the ab plane": "over 50", "along c": "over 50"}, "hole_density_of_states_mass_mₑ": 30, "effective_density_of_valence_states_at_300_K_per_cm3": 4.1e+21, "distance_to_the_next_valence_band_of_its_spin_eV": 0.0}, "structure": {"cell": {"a": 7.491, "c": 6.046}, "sites": [["Fr", "2d", "1/3", "2/3", 0.2666], ["Np", "1a", 0, 0, 0], ["Cl", "6i", 0.1671, 0.8329, 0.7604]], "relaxed_in": "r²SCAN+rVV10", "starting_structure": "a guess, made by putting other elements into another crystal's structure, with its cell estimated from like compounds, by learned potentials and a fit to DFT's volumes"}, "ground_state": {"method": "r²SCAN+rVV10", "program": "dft", "energy_above_hull_meV_per_atom": 0, "magnetic_order": "antiferromagnetic"}, "notes_on_the_results": {"notes": ["Electrons: 9.14 mₑ in the ab plane and 1800 along c, with a harmonic mean of 13.7. Their density-of-states mass, with all bands and valleys, is 14.6 mₑ. At the edge's own wavevector, the next band of its spin lies 0.07 eV higher. Among the states within 0.1 eV of the edge, that vertical distance falls to zero.", "Holes: 74 mₑ in the ab plane and 460 along c, with a harmonic mean of 100. Their density-of-states mass, with all bands and valleys, is 29.7 mₑ. At the edge's own wavevector, the next band of its spin lies 0.02 eV lower. Among the states within 0.1 eV of the edge, that vertical distance falls to zero.", "The gap of these bands, 1.86 eV, is well under HSE06's, 3.70, so their edges may be other states than the real ones, or have other shapes.", "The magnetic cell is twice as large as the crystal's primitive cell. That folds the bands, so the next band can be the same one, brought from another wavevector.", "The interpolation failed our checks on a uniform k-mesh of 96 points, so these masses are from one of 256, with any finer points near the band edges.", "A check of the slopes at some points suggests that the interpolation makes the holes about 11% too heavy."], "on_the_method": {"known_error": "We have no test on magnets or on bands as narrow as its electrons' and holes', whose masses depend strongly on the functional, and whose real carriers often hop as small polarons."}}, "run_times": {"this_property": ["r²SCAN+rVV10 single point with band energies, 11 runs (18 atoms, 72 k-points, spin-polarised): from 85 s (bands at 100 k-points) to 20 min (bands at 320 k-points) on 16 vCPUs, summing to 1.7 h.", "BoltzTraP2, band interpolation and Boltzmann transport, 2 runs (18 atoms, 16 bands): 4 s (100 irreducible k-points) and 7 s (443 irreducible k-points) on 4 vCPUs (AMD EPYC).", "Together these used 28 vCPU-hours."]}}